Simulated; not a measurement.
{"formula": "Ba2Mg3In", "space_group": "R-3m", "property": "relaxed structure and formation energy", "method": {"name": "r²SCAN", "program": "dft", "known_error": "On alloys and other crystals with few anions or none in our tests, it missed measured formation enthalpies by 0.05 eV per atom and volumes by 1.5% on average. Its competing phases and elements may have used any of our builds. Put on one zero, their energies agreed within 0.13 meV per atom in nine of ten, but about one magnetic run in fifty ended in another state."}, "notes": ["A learned potential took the relaxation's first steps, and DFT finished it. No distortion of lower symmetry was looked for, except any that an order of spins or orbitals brings, so the crystal may be unstable against one.", "The hull is built from a list of measured and predicted phases of these elements, in the same method. Most of those were relaxed by a learned potential and then loosely by DFT, which in a few left the potential's cell as it was.", "The states at the Fermi level are averaged over about 0.1 eV.", "The formation energy is relative to bcc Ba, hcp Mg and tetragonal In.", "Our list of phases has no other structure of this formula, so none was compared."], "structure": {"cell": {"a": 6.482, "c": 16.189}, "sites": [["Ba", "6c", 0, 0, 0.3718], ["Mg", "9d", 0.5, 0, 0.5], ["In", "3a", 0, 0, 0]], "relaxed_in": "r²SCAN", "before_relaxation": {"source": "a calculated one from the Alexandria database", "space_group": "R-3m", "cell": {"a": 6.501, "c": 16.21}, "sites": [["Ba", "6c", 0, 0, 0.3718], ["Mg", "9d", 0.5, 0, 0.5], ["In", "3a", 0, 0, 0]]}}, "values": {"formation_energy_eV_per_atom": -0.243, "energy_above_hull_meV_per_atom": 27, "cohesive_energy_eV_per_atom": 2.18, "band_gap_eV": 0.0, "states_at_fermi_level_per_eV_per_atom": 0.8, "unenhanced_sommerfeld_coefficient_mJ_per_K2_per_mol_of_atoms": 1.88, "density_g_per_cm3": 3.91, "volume_Å3_per_atom": 32.73, "magnetic_order": "none", "dimensions_of_bonding": 3, "is_polar": false, "nearest_neighbours_Å": {"Mg–Mg": 3.24, "Mg–In": 3.28, "Ba–In": 3.79}, "neighbours": {"Ba": "3 In at 3.79 Å, 9 Mg (3 at 3.81 and 6 at 3.85 Å) and 4 Ba (3 at 3.94 and 1 at 4.15 Å)", "Mg": "4 Mg at 3.24 Å, 2 In at 3.28 Å and 6 Ba (2 at 3.81 and 4 at 3.85 Å) [icosahedron]", "In": "6 Mg at 3.28 Å and 6 Ba at 3.79 Å [icosahedron]"}, "lowest_mixture_of_other_formulas": [{"formula": "Ba6Mg23", "space_group": "Fm-3m", "share_of_atoms": 0.42, "formation_energy_eV_per_atom": -0.084, "structure_is_from": "the Materials Project"}, {"formula": "Ba2MgIn", "space_group": "Cmcm", "share_of_atoms": 0.319, "formation_energy_eV_per_atom": -0.375, "structure_is_from": "Alexandria"}, {"formula": "BaMgIn", "space_group": "P4/nmm", "share_of_atoms": 0.261, "formation_energy_eV_per_atom": -0.439, "structure_is_from": "Alexandria"}], "energy_above_that_mixture_meV_per_atom": 27}, "notes_on_the_results": {"notes": ["The relaxed crystal is itself among the listed phases, one from Alexandria.", "No lower state came from starting with parallel or opposed spins."]}, "run_times": {"relaxation_and_ground_state": ["The learned potential PET-MAD, first guess at the structure, which DFT may not use (6 atoms): 11 s on 4 vCPUs (AMD EPYC).", "r²SCAN single point, 8 runs: from 7 s (6 atoms, 6×6×6 k-mesh, light settings) to 18 s (12 atoms, 108 k-points, spin-polarised, light settings) on 4 vCPUs (AMD EPYC), summing to 1.8 min.", "r²SCAN single point, 2 runs (12 atoms, 108 k-points, spin-polarised, light settings): 11 s each on 16 vCPUs (AMD EPYC).", "r²SCAN relaxation (6 atoms, 6×6×6 k-mesh, 5 steps): 14 s on 4 vCPUs (AMD EPYC).", "r²SCAN relaxation (6 atoms, 448 k-points, 4 steps): 8 s on 16 vCPUs (AMD EPYC).", "r²SCAN single point with band energies (6 atoms, 6×6×6 k-mesh, bands at 116 k-points): 13 s on 4 vCPUs (AMD EPYC).", "Together these used 18 vCPU-minutes."]}}